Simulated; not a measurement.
{"formula": "CsSmGeSe4", "space_group": "P2_12_12_1", "property": "band gap under pressure", "method": {"name": "r²SCAN+rVV10, from cells of slightly less and more volume with the shape and atoms relaxed, at 0 K", "program": "our DFT code", "known_error": "In our tests of r²SCAN on nine mostly stiff crystals without moments, the gap's dE/d ln V was on average 1.0 eV from the measured one and its dE/dP 7 meV per GPa, though a soft crystal's error per GPa can be many times that; none of those tests used our PAW files with 4f in the core."}, "notes": ["With 4f held in the core, the band edges are those of the other electrons, and the real crystal may have a 4f level between them.", "The remaining notes are on the crystal's structure and ground state.", "Sm is calculated as trivalent, with its 4f electrons held in the core, so their moment and levels are left out. Its PAW file is pslibrary's, regenerated with an added f projector that was set by agreement with VASP.", "Sm's empty 4f level may really lie below the conduction band, and narrow the gap.", "The gap in r²SCAN+rVV10 is usually too narrow, unless a real 4f level lies inside it."], "caution": "Some of these results are doubtful; see the notes after them.", "structure": {"cell": {"a": 6.713, "b": 7.075, "c": 18.255}, "sites": [["Cs", "4a", -0.0012, 0.0085, 0.0304], ["Sm", "4a", 0.2066, 0.5165, 0.7265], ["Ge", "4a", 0.2113, 0.0186, 0.336], ["Se", "4a", 0.0541, 0.7385, 0.8568], ["Se", "4a", 0.0636, 0.5154, 0.0867], ["Se", "4a", 0.0953, 0.2574, 0.8498], ["Se", "4a", 0.1037, 0.0812, 0.2161]], "relaxed_in": "r²SCAN+rVV10", "starting_structure": "a measured one from the Crystallography Open Database"}, "values": {"gap_slope_with_pressure_meV_per_GPa": -74.7, "gap_slope_with_log_volume_eV": 1.7, "least_direct_gap_slope_with_log_volume_eV": 0.13, "hydrostatic_bulk_modulus_GPa": 22.8}, "ground_state": {"method": "r²SCAN+rVV10", "program": "our DFT code", "energy_above_hull_meV_per_atom": 0, "band_gap_eV": 2.05, "magnetic_order_without_4f_moments": "none"}, "notes_on_the_results": {"notes": ["With 2% less and more volume (steps of 0.02 in ln V), and the shape and atoms relaxed, the pressure changes by +0.48 and −0.43 GPa, which is a bulk modulus of 22.8 GPa. Each 1% of volume changes a by 0.34%, b by 0.22% and c by 0.43%.", "The r²SCAN+rVV10 gap changes by −35 meV when squeezed and by +33 meV when stretched, so dE/d ln V is 1.70 eV and dE/dP is −74.7 meV per GPa.", "The least direct gap changes by −3 meV when squeezed and by +2 meV when stretched, so its dE/d ln V is 0.13 eV and its dE/dP is −5.5 meV per GPa.", "A slope of under 1 eV in the volume is within the method's error, so even its sign is unsure."]}, "run_times": {"this_property": ["Our DFT code, r²SCAN+rVV10 relaxation in a fixed cell, 6 runs (28 atoms, 50 k-points): from 60 s (3 steps) to 6.5 min (6 steps) on 16 vCPUs, summing to 21 min.", "Our DFT code, r²SCAN+rVV10 single point with band energies, 3 runs (28 atoms, 12 k-points): from 22 s (bands at 31 k-points) to 51 s (bands at 25 k-points) on 16 vCPUs, summing to 1.8 min.", "Together these used 6.1 vCPU-hours."]}}